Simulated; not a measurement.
{"formula": "Cu3B7O13Cl", "space_group": "F-43c", "property": "core-level shift in X-ray photoemission", "of": {"line": "Cu 2p", "reference": "copper, in space group 225"}, "method": {"name": "r²SCAN without spin–orbit coupling, with a core electron lifted to the lowest empty level on one atom in a supercell of 48 atoms, and the valence electrons relaxed (ΔSCF). Our own script subtracts the reference crystal's result", "program": "VASP 6.6.1, with our DFT code and pydefect 0.10.1 for a charged supercell's images", "known_error": "Our only tests on magnets were ten lines of Fe, Co, Ni, NiO, Co₃Sn₂S₂, CuBi₂O₄ and VN (to which r²SCAN gives moments), of which divalent Cu's lay 1.9 eV below the measured one with the electron lifted as here, and the others from 0.7 below to 0.4 above, while in ionic oxides without moments most lines were about 1 eV too high."}, "notes": ["Counted from the valence band's top, as the known error's measurements of such crystals are too, a shift tells as much of that top as of the atom's charge. Counted from the Fermi level, as most spectra are, the line would lie higher by up to that top's real distance from the conduction band. The top is r²SCAN's, whose error differs between kinds of state, so a small shift between two crystals with unlike tops may be the functional's.", "A positive shift is a higher binding energy than the reference's. The initial-state part is from the level's depth in the ground state, and the screening part is positive where the hole is screened less well than in the reference. Satellites, vibrations and surfaces are left out.", "The reference was calculated at its measured structure.", "The remaining notes are on the crystal's structure and ground state.", "r²SCAN can choose the wrong magnetic order, or give one to a crystal that really has none."], "caution": "Some of these results are doubtful; see the notes after them.", "structure": {"cell": {"a": 11.924}, "sites": [["Cu", "24c", 0, 0.25, 0.25], ["B", "24d", 0.25, 0, 0], ["B", "32e", 0.0812, 0.0812, 0.0812], ["O", "8a", 0, 0, 0], ["O", "96h", 0.0172, 0.0995, 0.1804], ["Cl", "8b", 0.25, 0.25, 0.25]], "relaxed_in": "r²SCAN", "starting_structure": "a calculated one from the Materials Cloud three-dimensional crystals database, as copied in the data set Massive Atomic Diversity"}, "values": {"binding_energy_from_the_valence_band_top_eV": 930.46, "binding_energy_shift_eV": -2.24, "initial_state_part_eV": -0.4, "screening_part_eV": -1.84, "counted_from": "the valence band's top", "reference_counted_from": "the Fermi level"}, "ground_state": {"method": "r²SCAN", "program": "our DFT code", "energy_above_hull_meV_per_atom": 0, "magnetic_order": "antiferromagnetic"}, "notes_on_the_results": {"notes": ["Divalent Cu's line probably comes out about 2 eV too low, so even the shift's sign may be wrong.", "The spins were started in the crystal's antiferromagnetic order. The reference, copper, is calculated with no moments allowed, so any shift includes what the moments themselves do. The calculated moment on Cu, if it is real, would split the line into a multiplet. That is left out, since the level is averaged over both spins, so a spectrum's tallest peak may lie elsewhere. The hole changes its atom's valence moment from 0.7 to 0.0 μB. A real line then has satellites, and this is the energy of its best screened part.", "In r²SCAN, whose gaps are usually too narrow, the hole pulls an empty level down to the valence band, and electrons fall into it. That makes the energy less sure than usual. With the core electron taken out, the supercell's charge then spreads through that band, and a point charge's correction for its periodic images doesn't apply. So the energy is a neutral supercell's, in which the core electron stays, and which has no such correction. That stands for photoemission with the lowered level filled, since taking an electron from the valence band's top, far from the hole, costs nothing on this scale. If a real hole pulls such a level down too, its line has satellites, and this is the energy of its best screened part.", "The level's depth is from the crystal's own cell, and the screening part from two runs of the supercell with the same settings, with the hole and without. There the hole's atom is a species of its own, and the others may have softer PAW files. The neutral supercell was run beside a charged one, and is taken since its energy is lower than that one's with the correction. Its valence band's top is placed by a further run of the crystal's own cell, with the other atoms' PAW files.", "The remaining notes are on the crystal's structure and ground state.", "Without a U, the gap in r²SCAN of a compound with moments on an open d shell can be several times too narrow."]}, "run_times": {"this_property": ["Our DFT code, PBEsol+U DFPT permittivity and Born charges with their ground state (48 atoms, 4×4×4 k-mesh, further k-points of its own for the field's response, spin-polarised): 97 s on 16 vCPUs (AMD EPYC).", "pydefect, image-charge correction: 2 s on 4 vCPUs (AMD EPYC).", "Its runs, timed or not, include those on its reference."]}}